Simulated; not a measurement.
{"formula": "Mg3ZnS4", "space_group": "P-43m", "property": "point defect", "of": {"defect": "Al on Mg's site"}, "method": {"name": "r²SCAN supercell at one k-point, searched from several starting structures in PBEsol, corrected for its size, and set against HSE06's band edges", "program": "VASP 6.6.1, with our DFT code for the band edges and the permittivity, and pydefect 0.10.1 for the correction"}, "notes": ["The remaining notes are on the crystal's structure and ground state.", "The gap in r²SCAN is typically 20 to 30% too narrow, by our tests."], "caution": "Some of these results are doubtful; see the notes after them.", "values": {"host_band_gap_eV": 4.1, "stable_charges": [1, 0], "transition_levels": [{"charges": "+1/0", "above_valence_band_eV": 4.02, "below_conduction_band_eV": 0.08, "kind": "shallow donor"}], "formation_energy_with_fermi_level_at_valence_band_top_eV": {"+1": -2.67, "0": 1.35, "-1": 5.64}, "formation_energy_with_fermi_level_in_mid_gap_eV": -0.62, "growth_for_these_energies": {"favours_the_defect": "most", "chemical_potentials_from_elements_at_0_K_eV": {"Al": -0.28, "Mg": -1.39}, "in_equilibrium_with": ["the phases into which the crystal would decompose, in its place", "elemental Zn", "solid MgS from the Materials Project", "solid ZnS from the Materials Project", "solid ZnAl₂S₄ from the Materials Project"]}}, "structure": {"cell": {"a": 5.594}, "sites": [["Mg", "3c", 0, 0.5, 0.5], ["Zn", "1a", 0, 0, 0], ["S", "4e", 0.2437, 0.2437, 0.2437]], "relaxed_in": "r²SCAN", "starting_structure": "a calculated one from the Alexandria database"}, "ground_state": {"method": "r²SCAN", "program": "our DFT code", "energy_above_hull_meV_per_atom": 35, "magnetic_order": "none"}, "notes_on_the_results": {"notes": ["Charges from +1 to −3 were calculated, in a supercell of 48 atoms whose images lie 9.7 Å apart. There, at one mean-value k-point, away from Γ, VASP relaxed 18 defect structures with PBEsol, and then, with r²SCAN, the best at each charge that the defect held. A relaxation stops, often at its first step in the second functional, once it is predicted to gain under 4 meV more in the first or 8 meV in the second, and that gain is counted. One that runs out of steps may have up to 50 meV left. The size correction (after Kumagai and Oba) uses a static permittivity of 6.8.", "Aligned by the mean electrostatic potential, HSE06's valence-band top lies 0.45 eV below r²SCAN's, and its conduction-band bottom 0.08 eV above r²SCAN's, whose gap is 3.57 eV with the supercell's settings. Unless it is said below, a deep level stays put while those edges move, so its depth changes by that edge's shift.", "The level (+1/0) is shallow: no deeper state of its electron was found by a search that began in PBEsol, and a hydrogen-like model with a calculated band mass of 0.27 free-electron masses binds it by roughly 0.078 eV. No negative state was found to be stable in the gap (though the crossing (+1/−1) lies only 0.05 eV inside the conduction band).", "At a charge of +1, it has 4 S at 2.29 Å, where Mg had 4 S at 2.44 Å.", "At a charge of −1 it or the atoms near it can rearrange, but the best such structure that was found misses being stable by 0.18 eV where it comes nearest: it has 3 S at 2.36 to 2.40 Å and 2 Mg at 2.81 Å, where Mg had 4 S at 2.44 Å (of which 1 S is now 3.42 Å away), and lies 1.1 Å off the site.", "These energies put the crystal 35 meV per atom above its competing phases of other formulas, so it is taken as level with them, which narrows the chemical potentials' range or fixes them.", "At a charge of −3 at least one starting structure didn't settle, or rearranged the whole cell, and is left out.", "With the Fermi level at the valence-band top, the formation energy is 10.59 eV at a charge of −2 and 15.72 eV at −3. By these runs those charges are never stable, and in a larger cell the defect may not keep them.", "With the Fermi level less than 2.67 eV above the valence-band top its energy is below zero, so it would form until it had pushed the Fermi level back.", "Only the nearest neighbours are listed, so longer bonds may be left out. HSE06 often makes so wide a gap too narrow, by a few tenths of an eV or, in the widest, by over 2 eV, so levels may lie further from one edge or both than is given, and one just inside the true gap may be missed. The edges' error also passes into the formation energies of charged states, and of those with a shallow or localised carrier."], "on_the_method": {"known_error": "Twenty donors' levels were 0.15 eV from measured ones on average, but the seven deeper than 0.1 eV were 0.4 off and the worst 1.4; formation energies were 0.5 eV off for Schottky and Frenkel pairs, nearly all in halides, and a like calculation of neutral oxygen vacancies was 0.8 eV off."}}, "run_times": {"this_property": ["Our DFT code, r²SCAN single point (8 atoms, 54 k-points): 2 s on 4 vCPUs (AMD EPYC 9R45).", "Our DFT code, HSE06 single point (8 atoms, 32 k-points): 11 s on 16 vCPUs (AMD EPYC).", "Our DFT code, r²SCAN single point with band energies (8 atoms, 108 k-points, bands at 4 k-points): 6 s on 4 vCPUs (AMD EPYC).", "Our DFT code, r²SCAN DFPT Γ-point phonons, permittivity and Born charges with their ground state (8 atoms, 54 k-points, further k-points of its own for the field's response): 38 s on 4 vCPUs (AMD EPYC).", "pydefect, finite-size charge corrections, 25 runs: 2 to 3 s each on 4 vCPUs (AMD EPYC), summing to 58 s.", "Its runs, timed or not, include those on the perfect crystal, and any on an element, but not those behind its hull of competing phases."]}}